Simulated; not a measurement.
{"formula": "Mg6NiRh2", "space_group": "P4_2/mnm", "property": "Bader charges", "method": {"name": "r²SCAN, with Bader's analysis of the density", "program": "our DFT code", "known_error": "In our tests on over 100 crystals, our DFT code's and VASP's mean charges of an element differed by 0.01 e in the median, and by about 0.3 e at most, in perchlorates, where our DFT code's match a calculation with all the electrons."}, "notes": ["Sites are numbered by element in the order of the structure's list, and are given only where an element's atoms differ by 0.05 e or more.", "A Bader charge is not an oxidation state: in a salt it's usually smaller, and in an alloy it also counts how the atoms share the space.", "Our own script averages the atoms' charges, and gives any maximum of the density on a bond between two like atoms of a non-metal or metalloid to those atoms.", "Electrons between the atoms, as in an electride, count as an atom's unless the density has a maximum there."], "values": {"mean_charges_e": {"Mg": 1.48, "Ni": -1.74, "Rh": -3.56}, "charges_of_unlike_sites_e": {"Mg1": 1.53, "Mg2": 1.45}, "mean_basin_volumes_Å3": {"Mg": 6.6, "Ni": 23.8, "Rh": 42.4}}, "structure": {"cell": {"a": 8.259, "c": 4.343}, "sites": [["Mg", "4f", 0.3763, 0.3763, 0], ["Mg", "8i", 0.0317, 0.3093, 0], ["Ni", "2a", 0, 0, 0], ["Rh", "4g", 0.2971, 0.7029, 0]], "relaxed_in": "r²SCAN", "starting_structure": "a calculated one from the Alexandria database"}, "ground_state": {"method": "r²SCAN", "program": "our DFT code", "energy_above_hull_meV_per_atom": 33, "magnetic_order": "none"}, "run_times": {"this_property": ["Our DFT code, r²SCAN single point with Bader charges (18 atoms, 300 k-points): 35 s on 4 vCPUs (AMD EPYC)."]}}